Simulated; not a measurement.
{"formula": "IrPd5Al6", "space_group": "Immm", "property": "plasma frequency and Fermi velocity", "method": {"name": "r²SCAN", "program": "The DFT code and BoltzTraP2 26.3.1", "known_error": "In our tests on 28 metals, its plasma frequencies missed the measured ones by 13% in the median and were mostly too high, most of all in the magnets Fe and FeSn, at 1.7 and 2.6 times the measured."}, "notes": ["BoltzTraP2 interpolated the bands from 7568 irreducible k-points. The sums over the Fermi surface are at 300 K, without spin–orbit coupling. The plasma frequency is Drude's, unscreened. All electrons are taken to have one mean free path λ, which isn't calculated. Correlations that make electrons heavier are left out."], "values": {"plasma_frequency_eV": 5.85, "rms_fermi_velocity_1e5_m_per_s": 7.11, "resistivity_times_mean_free_path_1e-16_ohm_m2": 10.9, "lowest_plasma_frequency_eV": 5.45, "highest_plasma_frequency_eV": 6.11, "resistivity_times_mean_free_path_along_best_axis_1e-16_ohm_m2": 9.59, "resistivity_times_mean_free_path_along_worst_axis_1e-16_ohm_m2": 13.1}, "structure": {"cell": {"a": 4.32, "b": 6.042, "c": 12.96}, "sites": [["Ir", "2a", 0, 0, 0], ["Pd", "2d", 0.5, 0, 0.5], ["Pd", "4i", 0, 0, 0.3326], ["Pd", "4j", 0.5, 0, 0.1681], ["Al", "4h", 0, 0.2547, 0.5], ["Al", "8l", 0, 0.2478, 0.1646]], "relaxed_in": "r²SCAN", "starting_structure": "a calculated one from the Alexandria database"}, "ground_state": {"method": "r²SCAN", "program": "dft", "energy_above_hull_meV_per_atom": 47, "magnetic_order": "none"}, "notes_on_the_results": {"notes": ["The plasma frequency is 6.11 eV along a, 5.97 along b and 5.45 along c, with a root mean square of 5.85. On their own k-mesh, these sums have 0.36 states per eV and atom at the Fermi level.", "The resistivity times λ is 9.59 × 10⁻¹⁶ Ω m² along b, 10.6 along a and 13.1 along c, with a harmonic mean of 10.9.", "The remaining notes are on the crystal's structure and ground state.", "The crystal's relaxation began in space group C2/m with 12 atoms in the primitive cell, and ended within 0.03 Å of the higher symmetry of space group Immm."]}, "run_times": {"this_property": ["r²SCAN single point with band energies, 17 runs (12 atoms, 243 k-points): from 12 s (bands at 138 k-points) to 26 s (bands at 1,081 k-points) on 16 vCPUs, summing to 4.8 min.", "BoltzTraP2, band interpolation and Boltzmann transport, 4 runs (12 atoms, 7 bands): from 8 s (304 irreducible k-points) to 34 s (2,342 irreducible k-points) on 4 vCPUs (AMD EPYC), summing to 62 s.", "BoltzTraP2, band interpolation and Boltzmann transport (12 atoms, 7 bands, 7,568 irreducible k-points): 2.1 min on 32 vCPUs (AMD EPYC).", "Together these used 2.5 vCPU-hours."]}}